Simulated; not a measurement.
{"material": "amorphous SiO₂/largely crystalline HfO₂ with an oxide layer of 75% Ce and 25% Al", "family": "dipole layers between amorphous silica and largely crystalline hafnia", "design": {"dopant": "Al", "codopant": "Ce", "share": 75}, "added_cations_1e14_per_cm2": {"Al": 1.81, "Ce": 5.44}, "method": "Learned potentials made this structure. NEP89 quenched the two films, and PET-MAD relaxed them, and then, with every mass set to 25 u, melted the middle of the stack at 5000 K, held it at 3200 K for 4.5 ps, cooled it to 1400 K in 9 ps and then to 100 K, and relaxed it. r²SCAN at 500 eV (PAW, Γ point, dipole correction) then relaxed it for up to 12 steps, towards 0.12 eV/Å. Atoms tagged 0 stayed where the potentials put them, and those tagged 2 moved as one body. The undoped stacks' and crystalline oxides' values were calculated beforehand in the DFT code, with the same PAW files. A threshold shift is the vacuum step of a blank, which is the same stack with a layer of HfO₂, less this stack's.", "check_against_measurements": "This method missed its check: for six elements, differences between mean shifts were 0.32 V off, where 0.25 was allowed and predicting no change gives 0.44. That supports a large change's direction, and not its size. The other quantities are unchecked. Measured with Al alone, in other stacks: +40 mV for each 10¹⁴/cm² (Suarez-Segovia et al., IEEE Electron Device Letters), and +0.12 V for 0.56 nm of its oxide (Zheng et al., IEEE Transactions on Electron Devices, 2022). No measured shift was compared for Ce.", "limits": "There is no silicon channel, gate metal or fixed charge, and the layer was put at the interface by hand. The potentials have no explicit long-range electrostatics. PET-MAD's energies favour large dipoles more than r²SCAN's do, so it probably exaggerates differences between layers. The slab's free faces can set its gap. The melt's height is fixed by an assumed volume for each oxide, which the added thickness mostly repeats.", "note": "This is one small glass. Its step scatters from glass to glass by 0.6 to 1.2 V, depending on the layer, so only the mean of many is a prediction. A state's shares are as the DFT code divides it among the atoms, and another division would give other shares.", "zero_of_the_shifts": "The blank only adds HfO₂ to HfO₂, which should shift nothing, yet its vacuum step lies 0.26 ± 0.05 V from that of the stack with no layer, for an unknown cause. So the zero of these shifts is unsure by about that much, and those from the blank were mostly more negative than the measured ones.", "threshold_shift_of_all_cells_V": {"mean": -0.369, "standard_error": 0.062, "cells": 121, "mean_from_the_stack_with_no_layer": -0.102}, "r2SCAN": {"vacuum_step_hafnia_less_silica_eV": -1.291, "slab_gap_eV": 1.342, "highest_filled_state_shares": {"O": 0.95, "Si": 0.0, "Hf": 0.04, "Ce": 0.0, "Al": 0.0}, "lowest_empty_state_shares": {"O": 0.03, "Si": 0.0, "Hf": 0.0, "Ce": 0.97, "Al": 0.0}, "threshold_shift_V": 0.523, "largest_force_left_eV_per_angstrom": 0.196, "dopants": {"Al": {"effective_coordination_number": 4.81, "oxygen_bond_angstrom": 1.855, "share_of_its_oxygens_on_Si": 0.2, "share_of_its_oxygens_on_Hf": 0.7}, "Ce": {"effective_coordination_number": 4.28, "oxygen_bond_angstrom": 2.185, "share_of_its_oxygens_on_Si": 0.35, "share_of_its_oxygens_on_Hf": 0.58}}, "Si_O_Si_bridges": 41, "oxygens_on_one_Si": 14, "O_O_bonds": 0}, "structure_from_the_learned_potentials": {"cell_angstrom": [10.5, 10.5, 30.0], "elements": "O Si Si O O Si Si O O Si O O O O O O Si Si O O O O O Si O O O O O Si O O Si Si Si O O O O O Si O Si O O Si O Si O O O O O O Si Si Si O Si O Si O O O O O Si Si Si O O O O O Hf O O O O O Hf O Hf O Hf O O O O Hf O O O O O Hf O Hf Hf O Hf O O Hf Hf O O O O Hf O O Hf O O Hf Hf O Hf Hf O Hf Hf O O O Hf O O O O Hf O Hf O O Hf Hf O O O O O O O O O O Ce Ce Ce O O Al O O O O Ce Al O O O O Ce Ce O", "tags": "10001001011011011111001100001111101001110010110010011001110010110010011122221221212122121122222112222121121211221221121211111121211221122211111111111111111111111111111", "positions_angstrom": [[1.088, 3.69, 10.937], [0.858, 0.258, 6.869], [0.683, 7.931, 6.521], [0.767, 7.976, 8.152], [6.064, 7.495, 12.72], [5.648, 7.048, 6.776], [1.409, 3.101, 6.934], [9.308, 8.697, 17.246], [6.904, 7.275, 5.724], [6.183, 8.032, 14.276], [0.909, 7.564, 12.455], [8.52, 2.298, 8.397], [4.834, 5.236, 12.325], [4.187, 5.738, 14.842], [2.857, 6.079, 8.241], [3.55, 7.667, 12.326], [7.103, 0.378, 14.912], [4.968, 4.724, 13.844], [9.979, 8.69, 10.021], [2.009, 8.95, 10.433], [10.346, 3.455, 6.676], [1.143, 9.414, 5.987], [0.305, 0.6, 16.317], [6.59, 0.154, 10.972], [4.306, 6.373, 6.12], [8.108, 4.556, 7.175], [7.948, 8.412, 7.808], [8.141, 2.042, 5.924], [6.761, 6.922, 15.302], [7.866, 2.773, 9.811], [10.283, 5.869, 10.258], [2.253, 6.285, 10.666], [4.883, 6.789, 11.862], [8.178, 8.204, 6.188], [7.125, 5.373, 15.581], [1.36, 10.481, 8.392], [1.685, 6.778, 5.993], [2.804, 1.77, 10.849], [6.334, 9.548, 9.782], [7.217, 9.292, 14.332], [8.206, 0.493, 6.477], [6.148, 6.028, 7.924], [10.213, 4.48, 11.1], [6.993, 0.261, 7.572], [3.25, 0.944, 16.206], [2.174, 7.679, 11.435], [1.627, 2.932, 8.521], [8.802, 3.104, 7.0], [4.029, 3.375, 14.012], [5.395, 8.51, 7.505], [6.852, 3.969, 9.426], [9.004, 3.436, 10.771], [4.742, 6.599, 10.24], [9.749, 0.4, 6.991], [2.838, 5.842, 6.647], [2.279, 3.047, 10.039], [9.234, 7.136, 10.274], [9.964, 7.056, 14.377], [6.639, 9.308, 8.24], [1.596, 1.596, 6.301], [0.365, 6.216, 13.323], [2.412, 4.269, 6.361], [8.69, 7.465, 11.744], [6.943, 1.632, 10.404], [9.667, 7.594, 5.998], [8.064, 9.692, 5.482], [3.426, 5.73, 9.706], [0.899, 9.18, 9.242], [7.376, 5.182, 8.492], [8.132, 6.365, 9.337], [10.044, 5.011, 12.634], [3.508, 4.136, 9.88], [4.572, 6.55, 22.706], [4.241, 8.3, 24.517], [3.093, 10.05, 24.091], [7.05, 4.8, 24.471], [5.453, 4.822, 20.864], [9.494, 8.303, 24.514], [7.093, 10.053, 22.512], [9.071, 2.468, 16.235], [0.429, 1.3, 22.985], [8.168, 7.9, 20.169], [5.686, 4.799, 22.993], [5.723, 9.917, 18.834], [3.096, 3.05, 24.089], [1.798, 4.805, 24.467], [0.539, 1.192, 20.877], [7.099, 6.544, 22.51], [8.826, 2.268, 18.754], [1.832, 4.75, 17.773], [4.569, 3.05, 22.698], [4.567, 10.053, 22.707], [9.82, 6.554, 22.701], [1.797, 1.3, 24.457], [9.494, 4.805, 24.518], [1.99, 10.265, 20.386], [2.984, 8.275, 20.226], [8.349, 6.55, 24.094], [5.684, 1.302, 22.996], [9.492, 1.296, 24.513], [8.347, 3.051, 24.099], [3.291, 10.361, 18.755], [1.844, 3.054, 22.505], [9.058, 0.678, 17.456], [4.462, 8.32, 18.824], [7.099, 3.051, 22.513], [2.891, 3.792, 16.384], [9.82, 3.054, 22.709], [1.157, 8.637, 15.84], [10.281, 1.66, 14.698], [9.813, 10.05, 22.696], [7.052, 8.3, 24.463], [10.279, 7.17, 16.375], [1.844, 10.047, 22.504], [1.848, 6.55, 22.505], [8.456, 3.965, 17.611], [6.802, 6.286, 20.174], [4.238, 1.305, 24.517], [7.018, 9.807, 20.417], [3.096, 6.549, 24.092], [2.922, 5.596, 19.262], [9.761, 8.58, 19.221], [1.633, 6.722, 20.343], [3.356, 8.376, 17.131], [0.584, 4.983, 20.88], [8.039, 4.996, 19.306], [0.434, 4.804, 22.99], [6.579, 4.32, 16.724], [1.8, 8.302, 24.461], [1.77, 5.595, 13.848], [0.538, 8.458, 20.87], [8.347, 10.05, 24.093], [7.05, 1.304, 24.472], [2.056, 10.075, 17.056], [0.447, 6.971, 18.643], [4.24, 4.796, 24.512], [0.433, 8.304, 22.986], [5.682, 8.301, 22.993], [1.255, 2.869, 14.279], [5.947, 1.021, 20.802], [5.735, 8.256, 20.872], [4.776, 2.348, 18.562], [7.34, 0.37, 16.531], [3.387, 1.296, 20.706], [5.698, 6.817, 18.647], [5.291, 0.208, 11.897], [6.549, 4.593, 14.233], [8.622, 10.31, 19.302], [2.95, 7.603, 14.986], [3.739, 3.468, 20.379], [9.34, 9.282, 12.841], [2.806, 9.954, 13.626], [0.2, 0.237, 13.273], [4.708, 0.816, 19.478], [4.792, 8.56, 14.821], [1.486, 6.098, 16.333], [10.431, 4.291, 18.011], [8.689, 5.511, 16.145], [10.396, 3.092, 20.068], [2.421, 4.111, 14.656], [5.699, 1.148, 14.693], [0.77, 10.055, 18.699], [8.413, 0.928, 14.151], [7.966, 10.221, 11.67], [4.733, 2.337, 16.362], [3.518, 0.997, 12.834], [1.951, 3.136, 19.181]]}, "structure_after_r2SCAN": {"cell_angstrom": [10.5, 10.5, 30.0], "elements": "O Si Si O O Si Si O O Si O O O O O O Si Si O O O O O Si O O O O O Si O O Si Si Si O O O O O Si O Si O O Si O Si O O O O O O Si Si Si O Si O Si O O O O O Si Si Si O O O O O Hf O O O O O Hf O Hf O Hf O O O O Hf O O O O O Hf O Hf Hf O Hf O O Hf Hf O O O O Hf O O Hf O O Hf Hf O Hf Hf O Hf Hf O O O Hf O O O O Hf O Hf O O Hf Hf O O O O O O O O O O Ce Ce Ce O O Al O O O O Ce Al O O O O Ce Ce O", "tags": "10001001011011011111001100001111101001110010110010011001110010110010011122221221212122121122222112222121121211221221121211111121211221122211111111111111111111111111111", "positions_angstrom": [[1.084, 3.643, 10.943], [0.858, 0.258, 6.869], [0.683, 7.931, 6.521], [0.767, 7.976, 8.152], [5.985, 7.298, 12.809], [5.648, 7.048, 6.776], [1.409, 3.101, 6.934], [9.067, 8.218, 17.343], [6.904, 7.275, 5.724], [6.105, 7.886, 14.338], [0.852, 7.54, 12.477], [8.52, 2.298, 8.397], [4.505, 5.156, 12.533], [3.965, 5.686, 15.098], [2.857, 6.079, 8.241], [3.496, 7.649, 12.35], [6.914, 0.237, 14.976], [4.627, 4.624, 14.053], [9.986, 8.654, 10.02], [1.989, 8.952, 10.459], [10.346, 3.455, 6.676], [1.143, 9.414, 5.987], [0.014, 0.377, 16.532], [6.654, 0.13, 10.975], [4.306, 6.373, 6.12], [8.108, 4.556, 7.175], [7.948, 8.412, 7.808], [8.141, 2.042, 5.924], [6.681, 6.778, 15.371], [7.851, 2.761, 9.804], [10.283, 5.834, 10.247], [2.219, 6.296, 10.652], [4.769, 6.648, 11.96], [8.178, 8.204, 6.188], [6.894, 5.197, 15.685], [1.36, 10.481, 8.392], [1.685, 6.778, 5.993], [2.812, 1.73, 10.848], [6.357, 9.536, 9.789], [7.106, 9.178, 14.314], [8.206, 0.493, 6.477], [6.148, 6.028, 7.924], [10.207, 4.437, 11.076], [6.993, 0.261, 7.572], [2.917, 0.704, 16.354], [2.125, 7.669, 11.453], [1.627, 2.932, 8.521], [8.802, 3.104, 7.0], [3.658, 3.32, 14.286], [5.395, 8.51, 7.505], [6.852, 3.969, 9.426], [9.003, 3.396, 10.758], [4.735, 6.46, 10.341], [9.749, 0.4, 6.991], [2.838, 5.842, 6.647], [2.276, 3.008, 10.038], [9.24, 7.112, 10.272], [9.833, 6.91, 14.382], [6.639, 9.308, 8.24], [1.596, 1.596, 6.301], [0.296, 6.169, 13.304], [2.412, 4.269, 6.361], [8.69, 7.418, 11.752], [6.928, 1.623, 10.41], [9.667, 7.594, 5.998], [8.064, 9.692, 5.482], [3.396, 5.7, 9.714], [0.899, 9.18, 9.242], [7.376, 5.182, 8.492], [8.145, 6.36, 9.321], [10.01, 4.959, 12.604], [3.485, 4.11, 9.89], [4.294, 6.26, 22.861], [3.964, 8.01, 24.672], [2.815, 9.76, 24.246], [6.773, 4.51, 24.626], [5.17, 4.536, 21.023], [9.217, 8.013, 24.67], [6.815, 9.764, 22.667], [8.748, 2.234, 16.465], [0.152, 1.01, 23.14], [7.895, 7.597, 20.29], [5.408, 4.509, 23.148], [5.455, 9.651, 18.977], [2.818, 2.76, 24.244], [1.52, 4.516, 24.622], [0.252, 0.913, 21.016], [6.821, 6.254, 22.665], [8.465, 2.026, 18.954], [1.494, 4.538, 18.053], [4.291, 2.76, 22.853], [4.29, 9.763, 22.862], [9.542, 6.264, 22.857], [1.519, 1.01, 24.612], [9.216, 4.516, 24.673], [1.69, 9.97, 20.537], [2.715, 8.015, 20.357], [8.071, 6.26, 24.25], [5.406, 1.012, 23.151], [9.214, 1.006, 24.668], [8.07, 2.761, 24.255], [2.995, 10.118, 18.904], [1.566, 2.764, 22.66], [8.768, 0.456, 17.628], [4.204, 8.057, 18.963], [6.822, 2.761, 22.668], [2.716, 3.625, 16.723], [9.542, 2.764, 22.864], [0.966, 8.333, 15.971], [10.035, 1.564, 14.937], [9.536, 9.76, 22.851], [6.775, 8.01, 24.618], [10.064, 6.812, 16.372], [1.566, 9.757, 22.659], [1.57, 6.26, 22.66], [8.142, 3.74, 17.774], [6.507, 6.017, 20.337], [3.96, 1.015, 24.672], [6.758, 9.516, 20.561], [2.818, 6.259, 24.248], [2.685, 5.271, 19.525], [9.494, 8.2, 19.293], [1.401, 6.452, 20.543], [3.146, 8.161, 17.222], [0.299, 4.706, 21.029], [7.76, 4.717, 19.507], [0.157, 4.514, 23.145], [6.314, 4.218, 16.875], [1.523, 8.012, 24.617], [1.7, 5.6, 13.868], [0.238, 8.132, 21.002], [8.069, 9.76, 24.248], [6.772, 1.014, 24.627], [1.754, 9.811, 17.222], [0.342, 6.597, 18.733], [3.962, 4.506, 24.667], [0.156, 8.014, 23.142], [5.404, 8.012, 23.148], [0.809, 3.004, 14.749], [5.673, 0.728, 20.947], [5.466, 7.981, 21.014], [4.482, 2.084, 18.725], [7.164, 0.045, 16.584], [3.106, 1.006, 20.872], [5.418, 6.542, 18.794], [5.39, 0.13, 11.958], [6.226, 4.438, 14.377], [8.37, 9.958, 19.407], [2.826, 7.592, 14.988], [3.46, 3.157, 20.535], [9.27, 9.206, 12.92], [2.736, 9.877, 13.604], [0.072, 0.155, 13.561], [4.435, 0.539, 19.629], [4.719, 8.434, 14.896], [1.177, 5.549, 16.289], [10.1, 4.017, 18.22], [8.485, 5.235, 16.214], [10.051, 2.821, 20.246], [2.021, 4.25, 15.087], [5.474, 0.978, 14.828], [0.487, 9.691, 18.85], [8.18, 0.912, 14.242], [8.053, 10.224, 11.636], [4.356, 2.154, 16.485], [3.574, 0.876, 12.81], [1.622, 2.872, 19.335]]}, "run_times": ["melt and quench of 2 cells with the learned potential PET-MAD, 64 runs (167 atoms): 2,063 to 5,557 s each on 4 vCPUs (AMD EPYC, Intel Xeon).", "r²SCAN relaxation, 128 runs (167 atoms): 404 to 10,695 s each on 16 vCPUs (AMD EPYC, Intel Xeon).", "HSE06 single point, 3 runs (167 atoms): 471 to 1,102 s each on 16 vCPUs (AMD EPYC, Intel Xeon)."]}